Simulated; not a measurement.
{"formula": "Fe3Co2Ir3", "space_group": "Pmmm", "property": "magnetic ground state among collinear orders", "method": {"name": "r²SCAN", "program": "dft", "known_error": "On metals of V to Ni other than oxides and halides in our tests, it told rightly whether a magnet has a net moment or is an antiferromagnet in 82 of 96, made strong magnets' net moments 14% too large on average, and gave moments to 13 of 22 that have no magnetic order. Its competing phases and elements may have used any of our builds. Put on one zero, their energies agreed within 0.13 meV per atom in nine of ten, but about one magnetic run in fifty ended in another state."}, "notes": ["The moments are spins alone, and a site's is that within a sphere whose radius is about 0.4 of its atom's shortest bond.", "A label such as Fe1 counts that element's sites, in the structure's order.", "The values with spin–orbit coupling rest on a further run, with no atom moved and the spins started along c. All the others leave it out.", "Moments that are too large can reverse the polarisation's sign, as they do in iron.", "r²SCAN puts the magnetic metals Cr, Fe and Co too low in energy beside many of their compounds, so one that has been made can seem unstable, most of all where that element is among its competing phases.", "In our tests r²SCAN made most magnetic metals' net moments too large, a few by over half. A weak moment can be several times too large, and even a large one may not be real.", "The magnetic orders were compared without spin–orbit coupling, which is strong on Ir, and can change which is lowest."], "caution": "Some of these results are doubtful; see the notes after them.", "structure": {"cell": {"a": 4.074, "b": 4.148, "c": 6.178}, "sites": [["Fe", "1a", 0, 0, 0], ["Fe", "1c", 0, 0, 0.5], ["Fe", "1f", 0.5, 0.5, 0], ["Co", "2r", 0, 0.5, 0.2361], ["Ir", "1h", 0.5, 0.5, 0.5], ["Ir", "2s", 0.5, 0, 0.2341]], "relaxed_in": "r²SCAN", "starting_structure": "a calculated one from the Alexandria database"}, "values": {"magnetic_order": "ferromagnetic", "kind_of_order_is_decided_in_this_method": true, "net_moment_μB_per_formula_unit": 15.84, "magnetisation_T": 1.77, "site_moments_μB": {"Fe1": 3.22, "Fe2": 3.29, "Fe3": 3.12, "Co": 2.09, "Ir1": 0.85, "Ir2": 0.83}, "spin_polarisation_at_fermi_level_percent": -37, "with_spin_orbit": {"sizes_of_spin_moments_μB": {"Fe": {"from": 3.12, "to": 3.28}, "Co": 2.09, "Ir": 0.8}, "net_spin_moment_μB_per_formula_unit": 15.71}, "without_it_on_the_same_k_points": {"sizes_of_spin_moments_μB": {"Fe": {"from": 3.12, "to": 3.29}, "Co": 2.09, "Ir": 0.83}, "net_spin_moment_μB_per_formula_unit": 15.82}, "list_of_orders": [{"order": "spins opposed in none of the Co–Fe3 pairs at 2.57 Å, none of the Co–Fe1 pairs at 2.63 Å, half of the Co–Fe2 pairs at 2.69 Å and half of the Fe1–Fe2 pairs at 3.72 Å", "energy_meV_per_magnetic_atom": -6.9}, {"order": "spins opposed in none of the Co–Fe3 pairs at 2.57 Å, half of the Co–Fe1 pairs at 2.63 Å, half of the Co–Fe2 pairs at 2.69 Å and all of the Fe1–Fe2 pairs at 3.72 Å", "energy_meV_per_magnetic_atom": -1.7}, {"order": "spins opposed in half of the Co–Fe3 pairs at 2.57 Å, none of the Co–Fe1 pairs at 2.63 Å, none of the Co–Fe2 pairs at 2.69 Å and none of the Fe1–Fe2 pairs at 3.72 Å", "energy_meV_per_magnetic_atom": -1.0}, {"order": "parallel spins", "energy_meV_per_magnetic_atom": 0}, {"order": "spins opposed in all of the Co–Fe3 pairs at 2.57 Å, half of the Co–Fe1 pairs at 2.63 Å, half of the Co–Fe2 pairs at 2.69 Å and half of the Fe1–Fe2 pairs at 3.72 Å", "energy_meV_per_magnetic_atom": 32}, {"order": "Co opposed to Fe (spins opposed in all of the Co–Fe3 pairs at 2.57 Å, all of the Co–Fe1 pairs at 2.63 Å, all of the Co–Fe2 pairs at 2.69 Å and none of the Fe1–Fe2 pairs at 3.72 Å)", "energy_meV_per_magnetic_atom": 117}]}, "ground_state": {"method": "r²SCAN", "program": "dft", "energy_above_hull_meV_per_atom": 120}, "notes_on_the_results": {"notes": ["By their coarse meshes of k-points, the list's energies can be several meV off.", "The polarisation is averaged over about 0.1 eV, and is negative since it favours the minority spin.", "The crystal's relaxation moved far from the starting structure.", "This is the lowest state found from 33 collinear starts. The list's distances and energies, per Fe or Co atom, are from rougher runs with fewer k-points, on the structure to which parallel spins first relaxed. With the two compared states relaxed and with the full k-points, the lowest of them no longer lies lower. One opposed order ends in a cell of another shape, which differs from this one by a strain of up to 20%, and lies 58 meV per Fe or Co atom above this state. That isn't a coupling of the spins. The list leaves out further states, from +16.5 up."]}}